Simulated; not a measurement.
{"formula": "LaZn2", "space_group": "Imma", "property": "optical response and colour of a metal", "method": {"name": "r²SCAN", "program": "dft", "known_error": "In our tests on 21 metals, its reflectance near 633 nm missed the measured one by 4 percentage points in the median, but by 19 to 28 in copper, TiN and AuAl₂, and in an earlier test by 38 in VN."}, "notes": ["The spectrum is that of independent particles, without local fields or spin–orbit coupling. The free electrons' damping isn't calculated, but taken as 0.1 eV. The transitions between bands are smeared by 0.1 eV, and their lifetimes, which would smooth peaks and dips, are left out.", "A reflectance is a flat surface's at normal incidence, and the colour is that of its mirror reflection in daylight. They and ε are means over polarisations. The film is free-standing and has that mean ε, and the sunlight is AM1.5G. The sphere is far smaller than the wavelength, and a value for a range is a mean over photon energy. The dip is the lowest clear local minimum from 390 to 750 nm, and its place is only rough.", "r²SCAN misplaces the f levels of La, so the transitions from or to them are unreliable.", "The lowest plasmon is taken as the first energy at which ε₁ rises through zero with an ε₂ under 2, or under 5 if that zero is sharp. The strongest peak of energy loss can lie far higher. Over 8 eV ε₁ often grazes zero, so the plasmon can be many eV wide, and another zero could have counted. Its energy hasn't been tested against measurement."], "caution": "The crystal's structure or ground state is in some doubt; see the notes after the results.", "structure": {"cell": {"a": 4.671, "b": 7.61, "c": 7.462}, "sites": [["La", "4e", 0, 0.25, 0.0427], ["Zn", "8h", 0, 0.0633, 0.6635]], "relaxed_in": "r²SCAN", "starting_structure": "a calculated one from the Materials Project"}, "values": {"unscreened_plasma_energy_of_free_electrons_eV": 3.73, "polarisation_of_plasmon_and_onset": "none, as they are those of the mean ε", "lowest_plasmon_eV": 12.23, "interband_onset_eV": null, "reflectance_percent": {"450 nm": 64, "550 nm": 62, "633 nm": 59, "650 nm": 58}, "permittivity_at_633_nm": {"ε1": -3.7, "ε2": 23}, "dip_in_reflectance": {"wavelength_nm": 660, "reflectance_percent": 58}, "interband_ε2": {"0.5 eV": 53, "0.75 eV": 49, "1 eV": 37, "1.25 eV": 28, "1.5 eV": 29, "2 eV": 23, "3 eV": 7.4, "5 eV": 7.1}, "plasmonic_quality_−ε1/ε2_at_633_nm": 0.16, "colour_CIELAB": {"L*": 83, "a*": -3, "b*": -1, "C*": 3}, "sunlight_absorbed_by_an_opaque_piece_percent": 37, "daylight_through_a_10_nm_film_percent": 20, "width_of_hyperbolic_range_eV": 0.0, "absorption_of_a_small_sphere_in_water_um2_per_um3": {"400 to 700 nm": 18, "700 to 1350 nm": 5.0}, "mean_interband_ε2_from_800_to_2500_nm": 38}, "ground_state": {"method": "r²SCAN", "program": "dft", "energy_above_hull_meV_per_atom": 0, "magnetic_order": "none"}, "notes_on_the_results": {"notes": ["The free electrons' plasma energy is 3.73 eV (3.8 along a, 3.8 along b and 3.7 along c). With the transitions between bands, the lowest plasmon lies at 12.23 eV, where the mean ε₁ rises through zero and ε₂, with the free electrons' part, is 0.42.", "The mean ε₂ of the transitions between bands is already over 1 at 0.3 eV, the lowest energy that is looked at, so no onset is given. A clear window, in which it stays under 1 just above the plasmon, is looked for only where the plasmon lies under 5 eV.", "At 633 nm, depending on the polarisation, it reflects 58% along a, 56% along b and 63% along c, a contrast of 6 points by the unrounded values.", "The absorption of a small sphere of it in water has no strong, clear peak between 0.5 and 5 eV, but rises to 74 μm² per μm³ by 5 eV. The sphere's plasmon needs ε₁ near −3.5 and a small ε₂.", "From 3.32 eV to 4.30 eV, ε₁ is negative for one polarisation and positive for another, and that is the widest of several such stretches. But to count as hyperbolic it has to be larger in size than ε₂ in both, and no such range is 0.05 eV wide. Within that stretch it comes nearest at 3.88 eV, where ε is 1.3 + 8.6i along a, −2.1 + 6.0i along b and −0.43 + 7.3i along c.", "The remaining notes are on the crystal's structure and ground state.", "Learned potentials relaxed some other structures of this formula and put them higher, and DFT didn't calculate them, so one may still be lower."]}, "run_times": {"this_property": ["r²SCAN single point with independent-particle optics (6 atoms, 500 k-points, 62 empty bands): 9.5 min on 4 vCPUs (AMD EPYC)."]}}